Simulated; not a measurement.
{"formula": "RbBe2UCl8", "space_group": "R-3", "property": "orbital make-up of the electronic states", "method": {"name": "r²SCAN+U (U = 1 eV on uranium), with Löwdin's projections of the states", "program": "dft", "known_error": "We haven't tested it with a U on an f shell, and without a U another choice of orbitals often changes a share by 10 to 60% of itself, and typically moves a centre by 0.1 eV, or by 0.3 for an early metal's d and 0.7 for a metal's p."}, "notes": ["The DFT code projects the states on free atoms' orbitals, made orthogonal by Löwdin's method, and our own script averages over energy, so counts and shares are approximate.", "A shell's centre is the mean energy of the middle 80% of its filled states, over all its element's atoms, and its marks are the means around their 10% and 90% points. Its count includes its share of the bonds, so a formally empty shell has one too.", "Energies are from the valence-band top, and states are counted down to −12 eV, or −17 for Rb 4p, U 6d and Cl 3p. A shell may have gaps between its marks, so its centre is a mean and needn't be a level. Weight in a distant band can pull a mark far out, and the centre too.", "The U lowers the filled states of the shell that it acts on and raises the empty ones, so these figures depend on its size.", "In reality the 5f states of U are much changed by spin–orbit coupling and by correlation, which are left out, so their figures are only a rough guide.", "The shares of the highest filled and the lowest empty state are means over any states that are degenerate with them. Those within 0.3 eV can differ, since a flatter band nearby can outweigh that state.", "The rest of the states lies in shells that aren't named, such as most elements' outer s, or in no orbital, as between the atoms. Most metals' empty p shells aren't projected on, so their neighbours' counts and shares take in part of that weight.", "The d shell of U is wide enough to take in part of the neighbours' states, so its weight in the filled states can be too high.", "These states are calculated without spin–orbit coupling, which would split Rb 4p.", "The remaining notes are on the crystal's structure and ground state.", "The ground state's moments on uranium are the spins alone, without the orbital moments that spin–orbit coupling brings. The real moments on uranium, and their order, may be quite different, or they may vanish.", "In our tests on UO₂, CeO₂ and CeF₃, the gap in r²SCAN+U was about 1 to 3 eV too narrow (against the measured gaps in Chen and Kaltsoyannis, J. Phys. Chem. C 126, 11426, 2022; Lukens et al., Chemical Science, 2023; and Itoh et al., Journal of Luminescence, 2009).", "With spin–orbit coupling a gap in r²SCAN+U is usually too narrow, so it needn't be nearer the real one than the gap without.", "r²SCAN+U can choose the wrong magnetic order, or give one to a crystal that really has none."], "caution": "The crystal's structure or ground state is in some doubt; see the notes after the results.", "values": {"filled_shells": {"Rb 4p": {"electrons_per_atom": 6.0, "centre_eV": -10.55, "lower_mark_eV": -10.6, "upper_mark_eV": -10.5}, "U 6d": {"electrons_per_atom": 1.5, "centre_eV": null, "lower_mark_eV": null, "upper_mark_eV": -3.3}, "U 5f": {"electrons_per_atom": 3.2, "centre_eV": -0.06, "lower_mark_eV": -1.8, "upper_mark_eV": 0.0}, "Cl 3p": {"electrons_per_atom": 5.4, "centre_eV": -3.73, "lower_mark_eV": -5.5, "upper_mark_eV": -2.3}}, "shares_within_0.3_eV_of_the_valence_band_top_percent": {"U 5f": 96, "Cl 3p": 3, "the rest": 1}, "shares_within_0.3_eV_of_the_conduction_band_bottom_percent": {"U 5f": 68, "U 6d": 23, "Cl 3p": 4, "the rest": 6}, "shares_of_the_highest_filled_state_percent": {"U 5f": 95, "Cl 3p": 5}, "shares_of_the_lowest_empty_state_percent": {"U 5f": 92, "Cl 3p": 3, "the rest": 5}, "other_spins_edge_below_the_valence_band_top_eV": 1.86, "other_spins_edge_above_the_conduction_band_bottom_eV": 0.72, "top_and_bottom_have_opposite_spins": false}, "structure": {"cell": {"a": 6.259, "c": 27.881}, "sites": [["Rb", "3a", 0, 0, 0], ["Be", "6c", 0, 0, 0.2532], ["U", "3b", 0, 0, 0.5], ["Cl", "6c", 0, 0, 0.3224], ["Cl", "18f", 0.0171, 0.3163, 0.774]], "relaxed_in": "r²SCAN+U (U = 1 eV on uranium)", "starting_structure": "a calculated one from the Alexandria database"}, "ground_state": {"method": "r²SCAN+U", "program": "dft", "energy_above_hull_meV_per_atom": 48, "magnetic_order": "ferromagnetic", "kind_of_order_is_decided_in_this_method": false}, "notes_on_the_results": {"notes": ["Part of U 6d lies far down, among the s bands, which pull its lower mark down to −16.4 eV, and can pull its centre too, which comes out at −6.45 eV, so neither is given as a value.", "The highest energy at which Rb 4p holds most of the states is −10.49 eV, and the next band begins 4.15 eV above that.", "The remaining notes are on the crystal's structure and ground state.", "The magnetic order is undecided, since the lowest states are too close to rank with confidence.", "The electrons with a U may settle in several states, and this is the lowest that a search found in this cell."]}, "run_times": {"this_property": ["r²SCAN+U single point with density of states (12 atoms, 5×5×5 k-mesh, 11×11×11 k-mesh for the density of states, spin-polarised): 2.0 min on 16 vCPUs (Intel Xeon)."]}}